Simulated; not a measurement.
{"formula": "Zr8NS2", "space_group": "C2/m", "property": "orbital make-up of the electronic states", "method": {"name": "r²SCAN, with Löwdin's projections of the states", "program": "our DFT code", "known_error": "In our tests on 61 crystals, our DFT code and VASP agreed within 0.05 eV on a centre and 1 point on a share nine times in ten, but another choice of orbitals often changes a share by 10 to 60% of itself, and typically moves a centre by 0.1 eV, or by 0.3 for an early metal's d and 0.7 for a metal's p."}, "notes": ["Our DFT code projects the states on free atoms' orbitals, made orthogonal by Löwdin's method, and our own script averages over energy, so counts and shares are approximate.", "A shell's centre is the mean energy of the middle 80% of its filled states, over all its element's atoms, and its marks are the means around their 10% and 90% points. Its count includes its share of the bonds, so a formally empty shell has one too.", "What a shell has below the lowest energy that is counted, as in the 2s bands of N, O and F, is left out, so its count can be short.", "Energies are from the Fermi level, and states are counted down to −12 eV. A shell may have gaps between its marks, so its centre is a mean and needn't be a level. Weight in a distant band can pull a mark far out, and the centre too.", "Densities of states are of both spins, and are converged to about 5%, except beside narrow peaks and in dips. Those at the Fermi level are averaged over about 0.1 eV, so beside a steep edge they take in its tail.", "The rest of the states lies in shells that aren't named, such as most elements' outer s, or in no orbital, as between the atoms. Most metals' empty p shells aren't projected on, so their neighbours' counts and shares take in part of that weight."], "structure": {"cell": {"a": 15.055, "b": 3.33, "c": 8.396, "beta": 99.21}, "sites": [["Zr", "4i", 0.0918, 0, 0.5443], ["Zr", "4i", 0.1543, 0, 0.0151], ["Zr", "4i", 0.2865, 0, 0.6745], ["Zr", "4i", 0.4883, 0, 0.8125], ["N", "2a", 0, 0, 0], ["S", "4i", 0.33, 0, 0.2219]], "relaxed_in": "r²SCAN", "starting_structure": "a calculated one from the Alexandria database"}, "values": {"filled_shells": {"Zr 4d": {"electrons_per_atom": 3.0, "centre_eV": -1.74, "lower_mark_eV": -5.4, "upper_mark_eV": -0.4}, "N 2p": {"electrons_per_atom": 4.1, "centre_eV": -4.96, "lower_mark_eV": -5.6, "upper_mark_eV": -3.7}, "S 3p": {"electrons_per_atom": 4.4, "centre_eV": -5.93, "lower_mark_eV": -6.8, "upper_mark_eV": -3.8}}, "states_at_the_fermi_level_per_eV_per_atom": 0.87, "mean_states_per_eV_per_atom_in_ranges_from_the_fermi_level": {"−1.5 to 0 eV": 0.88, "−0.3 to 0 eV": 0.74, "0 to 0.3 eV": 0.75, "0 to 1.5 eV": 0.66}, "shares_at_the_fermi_level_percent": {"Zr 4d": 83, "S 3p": 3, "N 2p": 1, "the rest": 13}, "states_at_the_fermi_level_per_eV_per_atom_of_its_element": {"Zr 4d": 0.99, "N 2p": 0.077, "S 3p": 0.15}}, "ground_state": {"method": "r²SCAN", "program": "our DFT code", "energy_above_hull_meV_per_atom": 67, "magnetic_order": "none"}, "notes_on_the_results": {"notes": ["Within 1.5 eV of the Fermi level the density of states, per eV and atom and averaged over about 0.1 eV, is highest (1.11) at −1.30 eV. It stays above half of that from −2.38 to +0.33 eV, which reaches beyond those 1.5 eV. Within 1.5 eV of the Fermi level it is lowest (0.53) at +0.80 eV."]}, "run_times": {"this_property": ["Our DFT code, r²SCAN single point with density of states (11 atoms, 605 k-points, 3,200-point k-mesh for the density of states): 2.2 min on 16 vCPUs (Intel Xeon)."]}}